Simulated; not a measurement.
{"material": "amorphous La₆₂Si₃₈ oxide", "family": "amorphous high-κ oxides", "design": {"base": "La", "second": "Si", "second_percent": 38, "third": null, "third_percent": 0, "fourth": null, "fourth_percent": 0, "nitrogen": 0}, "nominal_atomic_percent": {"La": 23.05, "O": 62.83, "Si": 14.13}, "method": "One cell of this glass, which learned potentials quenched from the melt and DFT then relaxed. One cell's values scatter about the glass's. Springs kept the hot anions from pairing. So fast a quench leaves more disorder than a real glass has, and the composition may really crystallise or unmix. VASP then calculated the cells in r²SCAN+rVV10 at one k-point, without spin. A cell counts as relaxed if no force is over 0.15 eV/Å. A learned potential proposes how the ions follow a strain or a field, and directions in which it slides are pinned. That can leave one cell's modulus a fifth too high. The moduli are Voigt's averages, an upper bound. Neighbours are counted within 1.32 times the cation's usual distance to its three nearest anions, and their means are over the cations. The mean bond length averages each kind of bond's median. The formation energy is from the elements' crystals and molecules, whose runs had their own cutoff and k-meshes, with no correction. The electrons' responses are plain r²SCAN's. The spectrum is of independent electrons on a finer mesh, with the empty bands raised by HSE06's shift. Tauc's line is fitted where α is 30,000 to 200,000 per cm, and no gap is given where it ends well below the cells' lowest transitions. The index is at 633 nm, from ε∞ in a finite field, with that spectrum's dispersion.", "check_against_measurements": {"summary": "Against measurements on dense films and bulk glasses of oxides and oxynitrides, this method's mean error, and its root-mean-square error in a change, were: density 1% low and 5% (45 cases); Young's modulus 18% low and 21% (29 cases); index 1% high and 3% (34 cases); dielectric constant κ 3% low and 37% (76 cases); Tauc gap 13% low and 23% (31 cases, and 1 with no value). Over amorphous materials of all sorts, they were 1% high and 2% for 50 bond lengths, and 1% high and 13% for 53 coordination numbers. No formation energy or thermal conductivity was compared.", "properties": {"density": {"bar": "met", "least_change_taken_as_resolved": "12%"}, "Young's modulus": {"bar": "missed, with an error in a change of 21% (23% among films), against a bar of 11% and 64% for predicting no change", "least_change_taken_as_resolved": "26%"}, "refractive index": {"bar": "missed, with an error in a change of 4.1% among films, against a bar of 3.5% and 19% for predicting no change", "least_change_taken_as_resolved": "7%"}, "dielectric constant κ": {"bar": "missed, with an error in a change of 37% (45% among films), against a bar of 15% and 90% for predicting no change", "least_change_taken_as_resolved": "57%"}, "Tauc gap": {"bar": "missed, with an error in a change of 23%, against a bar of 9% and 39% for predicting no change", "least_change_taken_as_resolved": "26%"}, "mean bond length": {"bar": "missed, with an error in a change of 2.7% among films, against a bar of 2% and 22% for predicting no change", "least_change_taken_as_resolved": "4%"}, "mean coordination number": {"bar": "missed, with an error in a change of 13% (15% among films), against a bar of 10% and 69% for predicting no change", "least_change_taken_as_resolved": "17%"}}}, "atoms_in_the_cell": {"La": 22, "O": 61, "Si": 14}, "density_g_per_cm3": 5.148, "youngs_modulus_gpa": 73.199, "mean_coordination": 5.889, "mean_bond_length_angstrom": 2.275, "formation_energy_ev_per_atom": -3.541, "bulk_modulus_gpa": 82.778, "shear_modulus_gpa": 27.058, "failures": [], "structure_from_the_learned_potential": {"cubic_cell_side_angstrom": 11.282, "positions_angstrom": {"La": [[4.262, 4.824, 9.842], [4.064, 10.663, 2.159], [6.754, 5.513, 3.807], [7.489, 5.061, 8.108], [10.024, 4.086, 2.084], [7.762, 1.318, 3.216], [9.646, 1.231, 0.042], [4.396, 10.803, 6.286], [0.521, 4.828, 10.03], [6.222, 8.535, 8.671], [2.602, 8.149, 10.116], [7.928, 0.843, 7.859], [3.473, 6.328, 6.624], [1.709, 8.455, 3.393], [8.976, 8.647, 2.696], [0.816, 0.905, 8.003], [2.976, 4.314, 2.569], [4.905, 1.106, 9.996], [0.777, 1.345, 3.819], [7.395, 6.603, 0.329], [10.023, 9.219, 9.399], [9.717, 7.511, 6.317]], "O": [[5.407, 3.096, 0.031], [5.631, 10.719, 0.254], [8.319, 0.237, 5.238], [1.494, 2.653, 1.701], [11.201, 5.749, 0.92], [0.634, 4.174, 3.652], [7.431, 1.827, 10.184], [0.414, 7.559, 10.496], [2.318, 6.035, 4.036], [9.927, 0.487, 9.009], [8.044, 3.008, 6.821], [8.067, 10.989, 1.422], [2.507, 6.035, 9.05], [1.189, 10.209, 9.488], [10.84, 0.492, 5.931], [11.224, 8.168, 1.947], [0.622, 3.283, 8.018], [4.964, 7.348, 10.883], [10.351, 5.379, 7.883], [2.428, 3.281, 10.559], [3.605, 4.087, 7.113], [5.504, 6.087, 1.848], [10.082, 1.628, 2.586], [10.769, 10.357, 0.18], [5.499, 6.22, 8.223], [2.03, 10.608, 6.692], [4.982, 2.057, 5.936], [8.334, 5.387, 5.829], [7.414, 7.995, 4.429], [7.745, 9.795, 10.251], [5.086, 3.743, 3.787], [3.434, 1.453, 7.91], [5.835, 11.023, 8.17], [2.977, 2.317, 4.16], [3.162, 5.88, 0.695], [1.032, 1.05, 10.912], [5.055, 9.52, 4.192], [10.109, 9.504, 4.646], [3.182, 8.654, 7.904], [2.178, 9.954, 0.578], [5.147, 6.869, 4.94], [7.83, 2.941, 1.265], [8.433, 6.131, 2.302], [2.179, 8.2, 5.644], [10.993, 6.646, 4.435], [3.43, 1.199, 0.623], [3.7, 8.178, 1.899], [8.227, 7.384, 8.385], [1.084, 5.185, 6.149], [2.063, 10.755, 3.407], [5.305, 1.064, 3.604], [8.338, 3.478, 4.12], [9.406, 7.744, 0.213], [9.168, 9.898, 7.066], [6.978, 8.706, 1.327], [10.382, 3.603, 5.837], [10.412, 3.373, 11.152], [5.515, 2.973, 8.422], [7.367, 4.536, 10.415], [0.377, 8.512, 7.525], [5.868, 8.867, 6.474]], "Si": [[9.652, 10.679, 5.689], [2.122, 2.089, 0.334], [11.248, 4.341, 7.02], [8.782, 3.808, 5.63], [1.821, 9.025, 6.987], [4.345, 6.945, 1.105], [7.015, 3.105, 11.153], [4.579, 2.312, 4.337], [7.106, 10.073, 0.452], [10.919, 7.305, 0.623], [1.01, 10.667, 11.045], [0.848, 5.51, 4.536], [5.884, 8.334, 4.928], [4.331, 2.698, 7.334]]}}, "structure_relaxed_by_dft": {"cubic_cell_side_angstrom": 11.259, "positions_angstrom": {"La": [[4.303, 4.819, 9.859], [4.071, 10.632, 2.138], [6.745, 5.498, 3.798], [7.506, 5.072, 8.111], [10.012, 4.085, 2.073], [7.741, 1.336, 3.212], [9.615, 1.229, 0.036], [4.365, 10.763, 6.254], [0.56, 4.811, 10.014], [6.205, 8.533, 8.657], [2.605, 8.131, 10.105], [7.903, 0.844, 7.842], [3.479, 6.317, 6.631], [1.712, 8.432, 3.406], [8.969, 8.608, 2.697], [0.804, 0.912, 7.986], [2.985, 4.293, 2.563], [4.868, 1.114, 9.974], [0.78, 1.336, 3.813], [7.375, 6.615, 0.319], [9.997, 9.189, 9.385], [9.696, 7.497, 6.292]], "O": [[5.365, 3.077, 0.072], [5.576, 10.636, 0.183], [8.283, 0.249, 5.223], [1.497, 2.66, 1.697], [11.236, 5.728, 0.939], [0.629, 4.152, 3.654], [7.392, 1.831, 10.167], [0.438, 7.531, 10.47], [2.317, 6.025, 4.012], [9.892, 0.498, 8.99], [8.017, 3.015, 6.826], [7.998, 11.01, 1.409], [2.54, 6.013, 9.042], [1.176, 10.188, 9.448], [10.806, 0.515, 5.926], [11.213, 8.156, 1.942], [0.646, 3.279, 8.005], [4.958, 7.331, 10.861], [10.322, 5.367, 7.887], [2.458, 3.267, 10.529], [3.609, 4.071, 6.969], [5.496, 6.06, 1.845], [10.065, 1.626, 2.556], [10.739, 10.335, 0.183], [5.507, 6.21, 8.216], [2.008, 10.598, 6.66], [4.997, 2.01, 5.929], [8.323, 5.392, 5.82], [7.41, 7.99, 4.426], [7.745, 9.757, 10.239], [5.099, 3.715, 3.771], [3.401, 1.458, 7.895], [5.807, 10.994, 8.161], [2.978, 2.294, 4.172], [3.153, 5.855, 0.699], [1.029, 1.053, 10.876], [5.021, 9.49, 4.18], [10.095, 9.502, 4.624], [3.18, 8.673, 7.912], [2.187, 9.934, 0.553], [5.142, 6.839, 4.927], [7.818, 2.956, 1.271], [8.414, 6.121, 2.289], [2.193, 8.178, 5.651], [10.966, 6.644, 4.418], [3.425, 1.184, 0.637], [3.68, 8.163, 1.888], [8.223, 7.382, 8.399], [1.077, 5.203, 6.145], [2.079, 10.729, 3.398], [5.3, 1.034, 3.582], [8.32, 3.477, 4.113], [9.405, 7.697, 0.196], [9.135, 9.877, 7.049], [6.959, 8.698, 1.35], [10.366, 3.597, 5.833], [10.388, 3.377, 11.115], [5.469, 2.985, 8.42], [7.271, 4.547, 10.406], [0.364, 8.483, 7.507], [5.842, 8.849, 6.461]], "Si": [[9.623, 10.672, 5.674], [2.122, 2.081, 0.331], [11.231, 4.34, 7.015], [8.764, 3.805, 5.628], [1.81, 9.016, 6.985], [4.336, 6.926, 1.11], [6.974, 3.101, 11.15], [4.585, 2.284, 4.33], [7.072, 10.053, 0.446], [10.923, 7.276, 0.625], [1.004, 10.644, 11.012], [0.846, 5.501, 4.524], [5.869, 8.312, 4.916], [4.31, 2.691, 7.302]]}}, "run_times": ["melt and quench on the learned potential PET-MAD-S 1.6 (with VASP's single points, to correct its pressure), 6 runs (97 to 102 atoms): 7,015 to 8,743 s each on 4 vCPUs (AMD EPYC).", "r²SCAN+rVV10 relaxation in VASP, 6 runs (97 to 102 atoms): 494 to 1,021 s each on 16 vCPUs (AMD EPYC, Intel Xeon).", "r²SCAN response to a field in VASP, 4 runs (97 to 102 atoms): 2,004 to 4,502 s each on 16 vCPUs (AMD EPYC).", "r²SCAN+rVV10 force constants in VASP, 4 runs (97 to 102 atoms): 1,014 to 1,413 s each on 16 vCPUs (AMD EPYC, Intel Xeon).", "r²SCAN+rVV10 elastic constants in VASP, 6 runs (97 to 102 atoms): 1,483 to 2,812 s each on 16 vCPUs (AMD EPYC, Intel Xeon).", "HSE06 levels in VASP, 4 runs (97 to 102 atoms): 303 to 564 s each on 16 vCPUs (AMD EPYC, Intel Xeon).", "r²SCAN optical spectrum in VASP, 4 runs (97 to 102 atoms): 1,081 to 1,951 s each on 16 vCPUs (AMD EPYC)."]}